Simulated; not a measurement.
{"material": "amorphous SiO₂/largely crystalline HfO₂ with an oxide layer of 50% B and 50% Sr", "family": "dipole layers between amorphous silica and largely crystalline hafnia", "design": {"dopant": "B", "codopant": "Sr", "share": 50}, "added_cations_1e14_per_cm2": {"B": 3.63, "Sr": 3.63}, "method": "Learned potentials made this structure. NEP89 quenched the two films, and PET-MAD relaxed them, and then, with every mass set to 25 u, melted the middle of the stack at 5000 K, held it at 3200 K for 4.5 ps, cooled it to 1400 K in 9 ps and then to 100 K, and relaxed it. r²SCAN at 500 eV (PAW, Γ point, dipole correction) then relaxed it for up to 12 steps, towards 0.12 eV/Å. Atoms tagged 0 stayed where the potentials put them, and those tagged 2 moved as one body. The undoped stacks' and crystalline oxides' values were calculated beforehand in the DFT code, with the same PAW files. A threshold shift is the vacuum step of a blank, which is the same stack with a layer of HfO₂, less this stack's.", "check_against_measurements": "This method missed its check: for six elements, differences between mean shifts were 0.32 V off, where 0.25 was allowed and predicting no change gives 0.44. That supports a large change's direction, and not its size. The other quantities are unchecked. No measured shift was compared for B. Measured with Sr alone, in other stacks: the most negative of five caps of unknown dose (Kirsch et al., Applied Physics Letters, 2008), whose shifts were 0.25 to 0.6 V in size (Sivasubramani et al., VLSI Symposium 2007).", "limits": "There is no silicon channel, gate metal or fixed charge, and the layer was put at the interface by hand. The potentials have no explicit long-range electrostatics. PET-MAD's energies favour large dipoles more than r²SCAN's do, so it probably exaggerates differences between layers. The slab's free faces can set its gap. The melt's height is fixed by an assumed volume for each oxide, which the added thickness mostly repeats.", "note": "This is one small glass. Its step scatters from glass to glass by 0.6 to 1.2 V, depending on the layer, so only the mean of many is a prediction. A state's shares are as the DFT code divides it among the atoms, and another division would give other shares.", "zero_of_the_shifts": "The blank only adds HfO₂ to HfO₂, which should shift nothing, yet its vacuum step lies 0.26 ± 0.05 V from that of the stack with no layer, for an unknown cause. So the zero of these shifts is unsure by about that much, and those from the blank were mostly more negative than the measured ones.", "threshold_shift_of_all_cells_V": {"mean": -0.779, "standard_error": 0.09, "cells": 127, "mean_from_the_stack_with_no_layer": -0.516}, "r2SCAN": {"vacuum_step_hafnia_less_silica_eV": -0.674, "slab_gap_eV": 4.299, "highest_filled_state_shares": {"O": 0.94, "Si": 0.0, "Hf": 0.06, "B": 0.0, "Sr": 0.0}, "lowest_empty_state_shares": {"O": 0.47, "Si": 0.0, "Hf": 0.51, "B": 0.0, "Sr": 0.01}, "threshold_shift_V": -0.073, "largest_force_left_eV_per_angstrom": 0.077, "dopants": {"B": {"effective_coordination_number": 2.92, "oxygen_bond_angstrom": 1.37, "share_of_its_oxygens_on_Si": 0.42, "share_of_its_oxygens_on_Hf": 0.5}, "Sr": {"effective_coordination_number": 4.48, "oxygen_bond_angstrom": 2.5, "share_of_its_oxygens_on_Si": 0.35, "share_of_its_oxygens_on_Hf": 0.59}}, "Si_O_Si_bridges": 44, "oxygens_on_one_Si": 8, "O_O_bonds": 0}, "structure_from_the_learned_potentials": {"cell_angstrom": [10.5, 10.5, 29.0], "elements": "O Si Si O Si Si O O O O O O O O Si Si O Si O O Si O Si O O O O O O O O O Si Si Si Si O Si O O O O O O O O O Si Si Si O O Si O Si Si Si O O Si O Si O O O O O O O O Si O O O O Hf O Hf Hf O O Hf O O Hf O O O O O O O O O Hf O O O O Hf Hf O Hf Hf Hf O O Hf O Hf O O Hf Hf Hf O Hf O Hf Hf O Hf O O O O O O O O O O O O Hf O O Hf O O Hf Hf O O B B O O O O O Sr O Sr B O O Sr Sr B O O", "tags": "001111010100100111101010100001111000001110011111100001000101111000001001212112212111211222221112121212211222212222211212111111122121111222211212111111111111111111", "positions_angstrom": [[3.792, 8.636, 7.773], [7.759, 6.128, 6.04], [9.795, 1.188, 9.613], [7.495, 8.029, 11.443], [0.097, 8.715, 9.084], [2.164, 9.476, 11.224], [2.529, 9.743, 5.844], [3.943, 5.098, 9.943], [0.84, 8.974, 7.647], [9.67, 7.363, 9.109], [9.82, 1.981, 8.175], [0.315, 0.647, 6.155], [1.237, 8.586, 10.21], [5.934, 2.507, 5.749], [5.158, 8.145, 8.514], [5.738, 0.714, 12.132], [7.992, 3.756, 11.894], [3.145, 1.255, 9.198], [6.111, 1.649, 17.874], [5.305, 6.587, 8.132], [8.332, 2.138, 12.154], [7.894, 6.068, 7.651], [6.708, 8.396, 12.843], [7.062, 10.428, 5.704], [6.499, 3.14, 9.751], [6.581, 5.103, 5.592], [7.075, 1.338, 7.902], [5.059, 8.904, 5.466], [7.426, 7.683, 5.631], [5.245, 8.069, 10.12], [2.981, 8.551, 12.176], [5.898, 9.755, 12.795], [7.397, 4.276, 10.465], [0.003, 4.905, 6.179], [1.467, 10.311, 6.929], [2.9, 5.617, 5.973], [6.392, 8.9, 7.772], [5.436, 4.038, 6.057], [3.537, 6.528, 15.507], [5.615, 7.144, 12.59], [5.936, 0.724, 10.52], [0.161, 3.307, 6.026], [8.515, 2.015, 5.853], [6.483, 5.609, 10.588], [6.958, 1.557, 12.772], [8.554, 1.562, 10.616], [2.89, 2.726, 9.884], [3.303, 2.459, 13.038], [6.078, 1.653, 9.165], [7.073, 1.446, 6.283], [10.377, 5.223, 7.778], [4.625, 1.343, 8.481], [3.629, 8.592, 6.137], [8.763, 4.817, 9.775], [6.535, 8.962, 6.133], [9.963, 1.967, 6.555], [4.356, 5.309, 8.397], [1.674, 4.876, 11.373], [9.2, 5.596, 5.458], [2.935, 4.103, 10.784], [3.038, 0.077, 10.318], [6.193, 7.106, 11.022], [9.74, 10.084, 9.368], [1.372, 5.433, 5.505], [4.016, 4.548, 5.386], [2.956, 5.472, 7.598], [5.168, 4.098, 7.672], [2.117, 0.875, 8.002], [4.328, 1.268, 12.7], [3.246, 7.139, 5.565], [9.157, 5.873, 8.631], [3.806, 3.768, 12.197], [4.312, 7.444, 23.614], [0.808, 5.392, 15.22], [0.815, 10.258, 23.569], [6.254, 0.1, 19.413], [0.87, 6.453, 20.113], [0.814, 3.639, 22.079], [4.315, 8.89, 22.092], [0.423, 4.654, 17.688], [6.067, 5.054, 21.598], [2.338, 7.527, 19.485], [8.027, 4.105, 19.754], [7.592, 8.282, 14.159], [4.314, 3.638, 22.081], [1.13, 10.456, 12.091], [9.184, 6.478, 18.228], [6.066, 10.303, 21.608], [0.814, 5.004, 23.554], [7.812, 10.258, 23.569], [7.816, 5.005, 23.554], [2.565, 5.052, 21.598], [4.456, 1.005, 19.695], [6.433, 9.467, 17.782], [2.614, 0.057, 19.506], [7.812, 2.2, 23.61], [0.699, 3.636, 19.942], [7.812, 7.445, 23.613], [8.855, 6.152, 14.335], [6.063, 6.3, 23.184], [7.996, 8.172, 18.138], [4.312, 2.198, 23.612], [0.814, 8.892, 22.094], [0.911, 2.64, 18.178], [7.706, 2.943, 18.163], [2.565, 2.524, 21.797], [9.564, 7.777, 21.803], [7.814, 8.891, 22.093], [9.563, 10.304, 21.613], [5.491, 5.419, 19.429], [6.063, 7.777, 21.801], [2.564, 10.305, 21.61], [9.563, 6.299, 23.184], [9.562, 1.057, 23.193], [2.564, 6.3, 23.184], [1.043, 9.097, 19.97], [10.001, 5.231, 19.578], [0.814, 2.2, 23.609], [9.552, 0.184, 19.461], [6.064, 1.053, 23.191], [1.115, 9.25, 15.957], [9.506, 5.586, 16.364], [1.242, 2.357, 15.967], [3.997, 8.856, 19.977], [3.025, 3.688, 16.813], [8.412, 4.026, 16.602], [7.894, 9.156, 19.966], [9.563, 2.525, 21.799], [4.318, 10.256, 23.566], [7.856, 1.29, 19.65], [4.315, 5.004, 23.555], [5.886, 4.151, 17.984], [3.714, 6.2, 18.617], [4.296, 3.742, 19.956], [2.238, 5.646, 16.58], [9.565, 5.052, 21.597], [6.062, 2.525, 21.798], [7.813, 3.639, 22.08], [2.565, 7.778, 21.802], [2.639, 9.188, 17.872], [4.412, 2.625, 18.351], [2.564, 1.055, 23.192], [1.414, 7.324, 17.455], [0.814, 7.444, 23.613], [8.193, 7.22, 14.819], [2.462, 2.879, 15.765], [9.384, 9.627, 17.813], [2.678, 1.584, 18.082], [9.539, 2.039, 13.173], [1.769, 2.191, 12.544], [6.446, 6.918, 18.659], [10.381, 4.406, 12.976], [0.543, 1.689, 10.555], [3.215, 6.493, 13.076], [1.639, 8.669, 16.991], [3.238, 2.791, 14.625], [9.576, 1.88, 17.857], [10.169, 0.525, 15.492], [4.761, 7.952, 17.1], [1.089, 1.271, 11.747], [8.14, 7.309, 16.182], [0.83, 1.089, 19.602]]}, "structure_after_r2SCAN": {"cell_angstrom": [10.5, 10.5, 29.0], "elements": "O Si Si O Si Si O O O O O O O O Si Si O Si O O Si O Si O O O O O O O O O Si Si Si Si O Si O O O O O O O O O Si Si Si O O Si O Si Si Si O O Si O Si O O O O O O O O Si O O O O Hf O Hf Hf O O Hf O O Hf O O O O O O O O O Hf O O O O Hf Hf O Hf Hf Hf O O Hf O Hf O O Hf Hf Hf O Hf O Hf Hf O Hf O O O O O O O O O O O O Hf O O Hf O O Hf Hf O O B B O O O O O Sr O Sr B O O Sr Sr B O O", "tags": "001111010100100111101010100001111000001110011111100001000101111000001001212112212111211222221112121212211222212222211212111111122121111222211212111111111111111111", "positions_angstrom": [[3.792, 8.636, 7.773], [7.759, 6.128, 6.04], [9.83, 1.185, 9.61], [7.576, 7.982, 11.232], [0.105, 8.705, 9.086], [2.194, 9.455, 11.198], [2.529, 9.743, 5.844], [3.98, 5.109, 9.937], [0.84, 8.974, 7.647], [9.675, 7.359, 9.104], [9.82, 1.981, 8.175], [0.315, 0.647, 6.155], [1.243, 8.56, 10.209], [5.934, 2.507, 5.749], [5.158, 8.145, 8.514], [5.872, 0.628, 12.055], [8.05, 3.763, 11.887], [3.148, 1.25, 9.18], [6.605, 1.641, 17.558], [5.305, 6.587, 8.132], [8.391, 2.149, 12.13], [7.894, 6.068, 7.651], [6.948, 8.35, 12.707], [7.062, 10.428, 5.704], [6.496, 3.096, 9.784], [6.581, 5.103, 5.592], [7.075, 1.338, 7.902], [5.059, 8.904, 5.466], [7.426, 7.683, 5.631], [5.23, 8.047, 10.117], [3.066, 8.552, 12.112], [6.156, 9.718, 12.771], [7.411, 4.246, 10.466], [0.003, 4.905, 6.179], [1.467, 10.311, 6.929], [2.9, 5.617, 5.973], [6.392, 8.9, 7.772], [5.436, 4.038, 6.057], [3.985, 6.511, 15.284], [5.788, 7.144, 12.565], [6.05, 0.602, 10.443], [0.161, 3.307, 6.026], [8.515, 2.015, 5.853], [6.479, 5.568, 10.553], [6.992, 1.587, 12.7], [8.597, 1.581, 10.593], [2.882, 2.737, 9.798], [3.479, 2.336, 12.898], [6.089, 1.623, 9.161], [7.073, 1.446, 6.283], [10.377, 5.223, 7.778], [4.625, 1.343, 8.481], [3.629, 8.592, 6.137], [8.759, 4.79, 9.744], [6.535, 8.962, 6.133], [9.963, 1.967, 6.555], [4.356, 5.309, 8.397], [1.799, 4.854, 11.378], [9.2, 5.596, 5.458], [3.016, 4.062, 10.742], [3.028, 0.073, 10.285], [6.226, 7.078, 10.959], [9.761, 10.082, 9.368], [1.372, 5.433, 5.505], [4.016, 4.548, 5.386], [2.956, 5.472, 7.598], [5.168, 4.098, 7.672], [2.117, 0.875, 8.002], [4.402, 1.081, 12.53], [3.246, 7.139, 5.565], [9.157, 5.873, 8.631], [3.968, 3.63, 12.044], [4.808, 7.437, 23.294], [1.315, 5.432, 14.953], [1.31, 10.251, 23.249], [6.737, 0.109, 19.103], [1.363, 6.45, 19.831], [1.31, 3.631, 21.759], [4.81, 8.883, 21.772], [0.895, 4.666, 17.406], [6.562, 5.046, 21.277], [2.832, 7.519, 19.194], [8.492, 4.122, 19.422], [8.0, 8.238, 13.883], [4.809, 3.63, 21.761], [1.15, 10.418, 12.081], [9.665, 6.503, 17.956], [6.562, 10.296, 21.287], [1.309, 4.996, 23.234], [8.307, 10.25, 23.248], [8.312, 4.997, 23.234], [3.06, 5.045, 21.278], [4.94, 1.006, 19.375], [6.915, 9.471, 17.476], [3.106, 0.042, 19.183], [8.307, 2.193, 23.29], [1.186, 3.643, 19.637], [8.307, 7.437, 23.292], [9.305, 6.152, 14.066], [6.559, 6.292, 22.864], [8.467, 8.179, 17.846], [4.808, 2.191, 23.292], [1.31, 8.884, 21.774], [1.381, 2.624, 17.904], [8.188, 2.941, 17.848], [3.06, 2.516, 21.476], [10.06, 7.77, 21.482], [8.309, 8.884, 21.773], [10.058, 10.296, 21.292], [5.992, 5.393, 19.102], [6.559, 7.77, 21.481], [3.059, 10.297, 21.289], [10.059, 6.291, 22.864], [10.058, 1.049, 22.873], [3.059, 6.292, 22.864], [1.538, 9.086, 19.644], [10.493, 5.246, 19.284], [1.309, 2.193, 23.288], [10.03, 0.186, 19.152], [6.559, 1.045, 22.871], [1.614, 9.245, 15.649], [9.998, 5.616, 16.108], [1.612, 2.368, 15.729], [4.495, 8.845, 19.656], [3.433, 3.668, 16.58], [8.915, 4.053, 16.302], [8.392, 9.163, 19.65], [10.058, 2.518, 21.478], [4.813, 10.249, 23.246], [8.334, 1.301, 19.35], [4.81, 4.996, 23.234], [6.357, 4.142, 17.644], [4.17, 6.175, 18.276], [4.79, 3.733, 19.627], [2.721, 5.647, 16.397], [10.06, 5.045, 21.276], [6.558, 2.517, 21.478], [8.308, 3.632, 21.759], [3.06, 7.771, 21.482], [3.144, 9.174, 17.554], [4.893, 2.605, 18.03], [3.059, 1.047, 22.872], [1.859, 7.341, 17.177], [1.309, 7.437, 23.293], [8.622, 7.199, 14.554], [2.852, 2.847, 15.567], [9.863, 9.631, 17.489], [3.156, 1.55, 17.753], [9.631, 1.992, 13.101], [1.901, 2.123, 12.507], [6.912, 6.919, 18.35], [10.574, 4.317, 12.915], [0.589, 1.669, 10.551], [3.243, 6.482, 13.008], [2.126, 8.664, 16.693], [3.638, 2.673, 14.461], [10.045, 1.877, 17.574], [10.577, 0.463, 15.26], [5.259, 7.958, 16.761], [1.142, 1.235, 11.734], [8.569, 7.302, 15.91], [1.316, 1.077, 19.295]]}, "run_times": ["melt and quench of 2 cells with the learned potential PET-MAD, 64 runs (162 atoms): 2,868 to 6,389 s each on 4 vCPUs (AMD EPYC).", "r²SCAN relaxation, 128 runs (162 atoms): 114 to 1,656 s each on 16 vCPUs (AMD EPYC, Intel Xeon).", "HSE06 single point, 4 runs (162 atoms): 556 to 766 s each on 16 vCPUs (AMD EPYC, Intel Xeon)."]}